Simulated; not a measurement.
{"formula": "Nb5Fe6Al", "space_group": "Immm", "property": "magnetic ground state among collinear orders", "method": {"name": "r²SCAN", "program": "dft", "known_error": "On metals of V to Ni other than oxides and halides in our tests, it told rightly whether a magnet has a net moment or is an antiferromagnet in 82 of 96, made strong magnets' net moments 14% too large on average, and gave moments to 13 of 22 that have no magnetic order. Its competing phases and elements may have used any of our builds. Put on one zero, their energies agreed within 0.13 meV per atom in nine of ten, but about one magnetic run in fifty ended in another state."}, "notes": ["The moments are spins alone, and a site's is that within a sphere whose radius is about 0.4 of its atom's shortest bond.", "A label such as Fe1 counts that element's sites, in the structure's order.", "r²SCAN puts the magnetic metals Cr, Fe and Co too low in energy beside many of their compounds, so one that has been made can seem unstable, most of all where that element is among its competing phases.", "Plain r²SCAN's moments in the antiferromagnetic metals that we tested were about right where the measured ones are large, but 1 to 2 μB too high where those are about 2 μB or less. Plain r²SCAN also gives moments, small or large, to many metals that have no magnetic order."], "caution": "Some of these results are doubtful; see the notes after them.", "structure": {"cell": {"a": 4.335, "b": 5.961, "c": 13.135}, "sites": [["Nb", "2a", 0, 0, 0], ["Nb", "4i", 0, 0, 0.3397], ["Nb", "4j", 0.5, 0, 0.1688], ["Fe", "4h", 0, 0.252, 0.5], ["Fe", "8l", 0, 0.2501, 0.166], ["Al", "2d", 0.5, 0, 0.5]], "relaxed_in": "r²SCAN", "starting_structure": "a guess, made by putting other elements into a known structure and scaling its cell"}, "values": {"magnetic_order": "antiferromagnetic", "kind_of_order_is_decided_in_this_method": true, "net_moment_μB_per_formula_unit": 0.0, "site_moments_μB": {"Fe1": [1.63, -1.63], "Fe2": [1.87, -1.87]}, "list_of_orders": [{"order": "the ground state's order (spins opposed in all of the Fe1–Fe1 pairs at 2.96 Å, 1/3 of the Fe2–Fe2 pairs at 3.01 Å, all at 3.06 Å and 2/3 of the Fe1–Fe2 pairs at 4.28 Å)", "energy_meV_per_magnetic_atom": -54}, {"order": "spins opposed in none of the Fe1–Fe1 pairs at 2.96 Å, 1/3 of the Fe2–Fe2 pairs at 3.01 Å, none at 3.06 Å and 2/3 of the Fe1–Fe2 pairs at 4.28 Å", "energy_meV_per_magnetic_atom": -52}, {"order": "spins opposed in none of the Fe1–Fe1 pairs at 2.96 Å, 1/3 of the Fe2–Fe2 pairs at 3.01 Å, none at 3.06 Å and 1/3 of the Fe1–Fe2 pairs at 4.28 Å", "energy_meV_per_magnetic_atom": -18.9}, {"order": "parallel spins (1.2 to 1.5 μB on Fe)", "energy_meV_per_magnetic_atom": 0}]}, "ground_state": {"method": "r²SCAN", "program": "dft", "energy_above_hull_meV_per_atom": 102}, "notes_on_the_results": {"notes": ["By their coarse meshes of k-points, the list's energies can be several meV off.", "Spins are opposed in all of the Fe1–Fe1 pairs at 2.96 Å and in all of the Fe2–Fe2 pairs at 2.98 Å. The spins form alternating (010) layers, 3.0 Å apart.", "This is the lowest state found from 33 collinear starts. The list's distances and energies, per Fe, are from rougher runs with fewer k-points, on the structure relaxed from parallel spins. With the two compared states relaxed and with the full k-points, this state lies 65 meV per Fe below the state whose large Fe spins are parallel. The list leaves out further states, from −0.3 up."]}}